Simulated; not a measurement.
{"formula": "Ta2Fe", "space_group": "I4/mmm", "property": "magnetic moments under pressure", "method": {"name": "r²SCAN, from cells of slightly less and more volume with the shape and atoms relaxed, at 0 K", "program": "dft", "known_error": "In our tests of r²SCAN on three strongly magnetic metals, the net moment's fall with pressure was within 12% of the measured one in two of them, but three times too small in YFe₂, and in 29 crystals whose d ln m/d ln V was 1 or more, another meta-GGA found no magnetic order in half, and typically differed by a factor of two in the rest."}, "notes": ["The values leave out spin–orbit coupling.", "The remaining notes are on the crystal's structure and ground state.", "r²SCAN puts the magnetic metals Cr, Fe and Co too low in energy beside many of their compounds, so one that has been made can seem unstable, most of all where that element is among its competing phases.", "r²SCAN can give a metal moments that are too large, or that the real one lacks, and can choose the wrong order."], "values": {"log_moment_slope_with_log_volume": 2.17, "hydrostatic_bulk_modulus_GPa": 207}, "structure": {"cell": {"a": 3.098, "c": 9.851}, "sites": [["Ta", "4e", 0, 0, 0.3446], ["Fe", "2a", 0, 0, 0]], "relaxed_in": "r²SCAN", "starting_structure": "a calculated one from the Alexandria database"}, "ground_state": {"method": "r²SCAN", "program": "dft", "energy_above_hull_meV_per_atom": 24, "magnetic_order": "ferromagnetic"}, "notes_on_the_results": {"notes": ["With 2% less and more volume (steps of 0.02 in ln V), and the shape and atoms relaxed, in the same magnetic order, the pressure changes by +4.31 and −3.95 GPa, which is a bulk modulus of 207 GPa. Each 1% of volume changes a by 0.32% and c by 0.36%.", "The integral of the spin density's size, which is 0.94 μB per atom, changes by −4.26% when squeezed and by +4.40% when stretched, so d ln m/d ln V is 2.17. The net moment changes by −0.009 and +0.009 μB per formula unit."]}, "run_times": {"this_property": ["r²SCAN relaxation in a fixed cell, 5 runs (3 atoms, 4,608 k-points, spin-polarised): from 10 s (1 step) to 16 s (3 steps) on 16 vCPUs (AMD EPYC), summing to 67 s."]}}